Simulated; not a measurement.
{"formula": "RbMoBr3Cl3", "space_group": "Cm", "property": "orbital make-up of the electronic states", "method": {"name": "r²SCAN+U+rVV10 (U = 2.7 eV on Mo), with Löwdin's projections of the states", "program": "our DFT code", "known_error": "In our tests on eleven compounds of Cr to Ni, VASP's U, which acts on other orbitals than our DFT code's, gave the d states 1 to 9 points more of the valence edge, in one made the lowest empty state another band's, and moved the d states' centre up by up to 0.4 eV and the anion's p down by up to 0.6 in the five where those were compared, while another choice of orbitals often changes a share by 10 to 60% of itself."}, "notes": ["Our DFT code projects the states on free atoms' orbitals, made orthogonal by Löwdin's method, and our own script averages over energy, so counts and shares are approximate.", "A shell's centre is the mean energy of the middle 80% of its filled states, over all its element's atoms, and its marks are the means around their 10% and 90% points. Its count includes its share of the bonds, so a formally empty shell has one too.", "Energies are from the valence-band top, and states are counted down to −17 eV. A shell may have gaps between its marks, so its centre is a mean and needn't be a level. Weight in a distant band can pull a mark far out, and the centre too.", "The U lowers the filled states of the shell that it acts on and raises the empty ones, so these figures depend on its size.", "The shares of the highest filled and the lowest empty state are means over any states that are degenerate with them. Those within 0.3 eV can differ, since a flatter band nearby can outweigh that state.", "The rest of the states lies in shells that aren't named, such as most elements' outer s, or in no orbital, as between the atoms. Most metals' empty p shells aren't projected on, so their neighbours' counts and shares take in part of that weight.", "These states are calculated without spin–orbit coupling, which would split Br 4p and Rb 4p.", "The remaining notes are on the crystal's structure and ground state.", "r²SCAN+U+rVV10 can choose the wrong magnetic order, or give one to a crystal that really has none.", "With a U, an order of the d orbitals can distort a crystal far more than it really does."], "caution": "The crystal's structure or ground state is in some doubt; see the notes after the results.", "structure": {"cell": {"a": 11.352, "b": 7.501, "c": 8.204, "beta": 133.51}, "sites": [["Rb", "2a", 0, 0, 0], ["Mo", "2a", 0.4801, 0, 0.7017], ["Br", "2a", 0.4527, 0, 0.3803], ["Br", "4b", 0.2631, 0.2397, 0.5108], ["Cl", "2a", 0.4906, 0, 0.9937], ["Cl", "4b", 0.1833, 0.2772, 0.885]], "relaxed_in": "r²SCAN+U+rVV10 (U = 2.7 eV on Mo)", "starting_structure": "a calculated one, made by putting other elements into a structure from the Materials Project or the Crystallography Open Database and relaxing it with the learned potential PET-OMat"}, "values": {"filled_shells": {"Rb 4p": {"electrons_per_atom": 6.0, "centre_eV": -9.14, "lower_mark_eV": -9.2, "upper_mark_eV": -9.1}, "Mo 4d": {"electrons_per_atom": 4.5, "centre_eV": null, "lower_mark_eV": null, "upper_mark_eV": -1.2}, "Br 4p": {"electrons_per_atom": 5.3, "centre_eV": -1.5, "lower_mark_eV": -3.6, "upper_mark_eV": -0.3}, "Cl 3p": {"electrons_per_atom": 5.4, "centre_eV": -2.18, "lower_mark_eV": -4.0, "upper_mark_eV": -0.7}}, "shares_within_0.3_eV_of_the_valence_band_top_percent": {"Br 4p": 78, "Cl 3p": 12, "Mo 4d": 9, "the rest": 1}, "shares_within_0.3_eV_of_the_conduction_band_bottom_percent": {"Mo 4d": 58, "Br 4p": 22, "Cl 3p": 18, "the rest": 2}, "shares_of_the_highest_filled_state_percent": {"Br 4p": 67, "Mo 4d": 21, "Cl 3p": 11, "the rest": 1}, "shares_of_the_lowest_empty_state_percent": {"Mo 4d": 59, "Br 4p": 21, "Cl 3p": 17, "the rest": 3}, "other_spins_edge_below_the_valence_band_top_eV": 0.05, "other_spins_edge_above_the_conduction_band_bottom_eV": 1.0, "top_and_bottom_have_opposite_spins": false}, "ground_state": {"method": "r²SCAN+U+rVV10", "program": "our DFT code", "energy_above_hull_meV_per_atom": 127, "magnetic_order": "ferromagnetic", "kind_of_order_is_decided_in_this_method": false}, "notes_on_the_results": {"notes": ["Part of Mo 4d lies far down, among the s bands, which pull its lower mark down to −8.2 eV, and can pull its centre too, which comes out at −3.53 eV, so neither is given as a value.", "The highest energy at which Rb 4p holds most of the states is −9.09 eV, and the next band begins 4.25 eV above that.", "The remaining notes are on the crystal's structure and ground state.", "The crystal's relaxation moved far from the starting structure.", "The crystal's relaxation began in space group R3m with 8 atoms in the primitive cell, and didn't keep that symmetry.", "The magnetic order is undecided, since the lowest states are too close to rank with confidence.", "The gap depends on the order: in r²SCAN+U+rVV10 and on the same k-points, another state, with opposed spins and no net moment, has a gap that is 0.14 eV wider.", "The electrons with a U may settle in several states, and this is the lowest that a search found in this cell.", "The gap in r²SCAN+U+rVV10 may be too narrow, but a U on Mo or W can also open a gap in a crystal that is really a metal."]}, "run_times": {"this_property": ["Our DFT code, r²SCAN+U+rVV10 single point with density of states (8 atoms, 6×6×6 k-mesh, 10×10×10 k-mesh for the density of states, spin-polarised): 2.4 min on 16 vCPUs (Intel Xeon)."]}}